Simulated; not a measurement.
{"formula": "Sc3P", "space_group": "Cmcm", "property": "plasma frequency and Fermi velocity", "method": {"name": "r²SCAN", "program": "The DFT code and BoltzTraP2 26.3.1", "known_error": "In our tests on 28 metals, its plasma frequencies missed the measured ones by 13% in the median and were mostly too high, most of all in the magnets Fe and FeSn, at 1.7 and 2.6 times the measured."}, "notes": ["BoltzTraP2 interpolated the bands from 288 irreducible k-points. The sums over the Fermi surface are at 300 K, without spin–orbit coupling. The plasma frequency is Drude's, unscreened. All electrons are taken to have one mean free path λ, which isn't calculated. Correlations that make electrons heavier are left out.", "These are the figures of the magnetic order that is given, and can change much with that order."], "caution": "The crystal's structure or ground state is in some doubt; see the notes after the results.", "structure": {"cell": {"a": 3.662, "b": 10.908, "c": 8.221}, "sites": [["Sc", "4c", 0, 0.0684, 0.25], ["Sc", "8f", 0, 0.3593, 0.0547], ["P", "4c", 0, 0.7529, 0.25]], "relaxed_in": "r²SCAN", "starting_structure": "a calculated one from the Alexandria database"}, "values": {"plasma_frequency_eV": 1.72, "rms_fermi_velocity_1e5_m_per_s": 1.79, "resistivity_times_mean_free_path_1e-16_ohm_m2": 32.7, "lowest_plasma_frequency_eV": 0.9, "highest_plasma_frequency_eV": 2.52, "resistivity_times_mean_free_path_along_best_axis_1e-16_ohm_m2": 16.6, "resistivity_times_mean_free_path_along_worst_axis_1e-16_ohm_m2": 78.0}, "ground_state": {"method": "r²SCAN", "program": "dft", "energy_above_hull_meV_per_atom": 0, "magnetic_order": "antiferromagnetic"}, "notes_on_the_results": {"notes": ["The plasma frequency is 2.52 eV along a, 1.30 along c and 0.90 along b, with a root mean square of 1.72. On their own k-mesh, these sums have 0.72 states per eV and atom at the Fermi level.", "The resistivity times λ is 16.6 × 10⁻¹⁶ Ω m² along a, 53.2 along c and 78.0 along b, with a harmonic mean of 32.7.", "The remaining notes are on the crystal's structure and ground state.", "DFT often gives a metal weak moments that the real one lacks, so this one's may not be real."]}, "run_times": {"this_property": ["r²SCAN single point with band energies, 5 runs (16 atoms, 288 k-points, spin-polarised): from 27 s (bands at 126 k-points) to 72 s (bands at 320 k-points) on 16 vCPUs (AMD EPYC), summing to 4.1 min.", "BoltzTraP2, band interpolation and Boltzmann transport, 3 runs (16 atoms, 24 bands): from 5 s (50 irreducible k-points) to 6 s (288 irreducible k-points) on 4 vCPUs (AMD EPYC), summing to 17 s.", "Together these used 67 vCPU-minutes."]}}